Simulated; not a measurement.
{"formula": "Ti4ZnAlC2", "space_group": "P-6m2", "property": "electric field gradients and quadrupole couplings", "method": {"name": "r²SCAN", "program": "dft", "known_error": "In our tests on 74 crystals, 83 quadrupole couplings of various elements lay typically 10% from the measured ones, and within 25% four times in five, though small ones can be far off."}, "notes": ["The gradients are for atoms at rest. Vzz is the tensor's principal value of largest size. A coupling is the size of eQVzz/h, for the isotope's tabulated quadrupole moment Q (Stone, IAEA, INDC(NDS)-0833, 2021). A site's number counts its element's sites in the structure's order."], "caution": "Some of these results are doubtful; see the notes after them.", "structure": {"cell": {"a": 3.048, "c": 13.689}, "sites": [["Ti", "2g", 0, 0, 0.3333], ["Ti", "2h", "1/3", "2/3", 0.165], ["Zn", "1a", 0, 0, 0], ["Al", "1d", "1/3", "2/3", 0.5], ["C", "2i", "2/3", "1/3", 0.2488]], "relaxed_in": "r²SCAN", "starting_structure": "a calculated one from the Open Quantum Materials Database"}, "values": {"sites": {"Ti1": {"Vzz_1e21_V_per_m2": 2.19, "asymmetry": 0.0, "isotope": "49Ti", "quadrupole_coupling_size_MHz": 13.1, "highest_NQR_line_MHz": 2.8}, "Ti2": {"Vzz_1e21_V_per_m2": 2.83, "asymmetry": 0.0, "isotope": "49Ti", "quadrupole_coupling_size_MHz": 16.9, "highest_NQR_line_MHz": 3.62}, "Zn": {"Vzz_1e21_V_per_m2": -11.1, "asymmetry": 0.0, "isotope": "67Zn", "quadrupole_coupling_size_MHz": 32.7, "highest_NQR_line_MHz": 9.82}, "Al": {"Vzz_1e21_V_per_m2": -4.45, "asymmetry": 0.0, "Vzz_axis": "along c", "isotope": "27Al", "quadrupole_coupling_size_MHz": 15.8, "highest_NQR_line_MHz": 4.73}, "C": {"Vzz_1e21_V_per_m2": 0.26, "asymmetry": 0.0}}}, "ground_state": {"method": "r²SCAN", "program": "dft", "energy_above_hull_meV_per_atom": 33, "magnetic_order": "none"}, "notes_on_the_results": {"notes": ["By Löwdin's projections, Al's p orbital along the axis of Vzz holds 1.07 electrons, and the two across it 0.69 each on average. These counts move charge from anions to cations, so they compare only between sites with like neighbours, and to about 0.03 electron. In our tests such counts followed large changes of a gradient, but not always those of about 10%.", "At Ti1, Ti2, Zn and C, a coarser mesh of k-points may change the gradient by up to a quarter, or by 0.04 × 10²¹ V/m² where it is small."]}, "run_times": {"this_property": ["r²SCAN single point with electric field gradients (8 atoms, 4,374 k-points): 9 s on 16 vCPUs (AMD EPYC).", "r²SCAN single point with electric field gradients (8 atoms, 2,205 k-points): 19 s on 4 vCPUs (AMD EPYC).", "r²SCAN single point (8 atoms, 1,024 k-points): 21 s on 4 vCPUs (AMD EPYC).", "Together these used 5.1 vCPU-minutes."]}}